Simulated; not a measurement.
{"formula": "SrMoO4", "space_group": "I4_1/a", "property": "band gap", "method": {"name": "HSE06, without phonons or spin–orbit coupling, but for the values that name the coupling", "program": "dft", "known_error": "In our tests on 35 oxides of early transition metals to which it gave over 4 eV, HSE06's gap was always wider than the measured one, mostly an edge of absorption, by 1.0 eV on average."}, "caution": "The crystal's structure or ground state is in some doubt; see the notes after the results.", "values": {"band_gap_eV": 5.25, "gap_type": "direct", "valence_top_at": "Γ", "conduction_bottom_at": "Γ", "least_direct_gap_eV": 5.25, "band_gap_with_spin_orbit_eV": 5.25}, "structure": {"origin_choice": 2, "cell": {"a": 5.411, "c": 11.987}, "sites": [["Sr", "4a", 0, 0.25, 0.125], ["Mo", "4b", 0, 0.25, 0.625], ["O", "16f", 0.138, 0.0137, 0.7065]], "relaxed_in": "r²SCAN", "starting_structure": "a measured one from the Crystallography Open Database"}, "ground_state": {"method": "r²SCAN", "program": "dft", "energy_above_hull_meV_per_atom": 0, "band_gap_eV": 4.16, "magnetic_order": "none"}, "notes_on_the_results": {"notes": ["Spin–orbit coupling doesn't change the gap in r²SCAN on this structure, and so is taken not to change HSE06's.", "The remaining notes are on the crystal's structure and ground state.", "Learned potentials relaxed some other structures of this formula and put them higher, and DFT didn't calculate them, so one may still be lower."]}, "run_times": {"this_property": ["HSE06 single point with band energies (12 atoms, 32 k-points, bands at 1 k-point): 29 s on 16 vCPUs (AMD EPYC).", "r²SCAN+SOC single point with band energies (12 atoms, 75 k-points, with a search for the band edges): 41 s on 16 vCPUs (Intel Xeon).", "Together these used 19 vCPU-minutes.", "Of these, the runs added for a study of the band edges with spin–orbit coupling used 11 vCPU-minutes."]}}